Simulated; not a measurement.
{"formula": "MgCoH3", "space_group": "Pm-3m", "property": "orbital make-up of the electronic states", "method": {"name": "r²SCAN, with Löwdin's projections of the states", "program": "our DFT code", "known_error": "In our tests on 61 crystals, our DFT code and VASP agreed within 0.05 eV on a centre and 1 point on a share nine times in ten, but another choice of orbitals often changes a share by 10 to 60% of itself, and typically moves a centre by 0.1 eV, or by 0.3 for an early metal's d and 0.7 for a metal's p."}, "notes": ["Our DFT code projects the states on free atoms' orbitals, made orthogonal by Löwdin's method, and our own script averages over energy, so counts and shares are approximate.", "A shell's centre is the mean energy of the middle 80% of its filled states, over all its element's atoms, and its marks are the means around their 10% and 90% points. Its count includes its share of the bonds, so a formally empty shell has one too.", "Energies are from the valence-band top, and states are counted down to −12 eV. A shell may have gaps between its marks, so its centre is a mean and needn't be a level. Weight in a distant band can pull a mark far out, and the centre too.", "The shares of the highest filled and the lowest empty state are means over any states that are degenerate with them. Those within 0.3 eV can differ, since a flatter band nearby can outweigh that state.", "The rest of the states lies in shells that aren't named, such as most elements' outer s, or in no orbital, as between the atoms. Most metals' empty p shells aren't projected on, so their neighbours' counts and shares take in part of that weight.", "The remaining notes are on the crystal's structure and ground state.", "r²SCAN can choose the wrong magnetic order, or give one to a crystal that really has none.", "r²SCAN puts the magnetic metals Cr, Fe and Co too low in energy beside many of their compounds, so this crystal's energy above the hull may be too high."], "caution": "The crystal's structure or ground state is in some doubt; see the notes after the results.", "values": {"filled_shells": {"Co 3d": {"electrons_per_atom": 8.2, "centre_eV": -1.7, "lower_mark_eV": -4.9, "upper_mark_eV": -0.6}, "H 1s": {"electrons_per_atom": 1.4, "centre_eV": -6.23, "lower_mark_eV": -9.2, "upper_mark_eV": -3.1}}, "shares_within_0.3_eV_of_the_valence_band_top_percent": {"Co 3d": 65, "H 1s": 26, "the rest": 8}, "shares_within_0.3_eV_of_the_conduction_band_bottom_percent": {"Co 3d": 72, "H 1s": 5, "the rest": 23}, "shares_of_the_highest_filled_state_percent": {"Co 3d": 59, "H 1s": 32, "the rest": 9}, "shares_of_the_lowest_empty_state_percent": {"Co 3d": 79, "H 1s": 2, "the rest": 20}}, "structure": {"cell": {"a": 3.302}, "sites": [["Mg", "1a", 0, 0, 0], ["Co", "1b", 0.5, 0.5, 0.5], ["H", "3c", 0, 0.5, 0.5]], "relaxed_in": "r²SCAN", "starting_structure": "a calculated one from the Alexandria database"}, "ground_state": {"method": "r²SCAN", "program": "our DFT code", "energy_above_hull_meV_per_atom": 44, "magnetic_order": "antiferromagnetic"}, "notes_on_the_results": {"notes": ["The remaining notes are on the crystal's structure and ground state.", "Without a U, the gap in r²SCAN of a compound with moments on an open d shell can be several times too narrow."]}, "run_times": {"this_property": ["Our DFT code, r²SCAN single point with density of states (10 atoms, 7×7×7 k-mesh, 15×15×15 k-mesh for the density of states, spin-polarised): 6 s on 16 vCPUs (Intel Xeon)."]}}